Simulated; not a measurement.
{"material": "Ni(001) on YAlO₃(100) (orthorhombic perovskite structure)", "family": "metal films on oxides and halides", "design": {"metal": "Ni(001)", "substrate": "YAlO3(100)"}, "interface": "Ni(001) on YAlO₃(100) (orthorhombic perovskite structure)", "metal_structure": "fcc", "model": "A clean film on a clean face, at 0 K. It is strained to a common cell with at least six of its atoms to a layer, and never to a smaller one or a multiple of that, even where the two lattices match, so it usually meets the face at many different sites. The work of adhesion is the work to part them, or twice the metal's surface energy if that is less. The contact angle follows from it by the Young–Dupré equation.", "method": "r²SCAN+rVV10 with PAW at 450 eV, in the DFT code. The learned potential PET-MAD searched for the face's reconstruction and the film's placing, and DFT relaxed the lowest that it found, with the ceramic's lower half held and the film's outer layers rigid. There is no dipole correction. Each material's crystal and surface energy, and an insulator's band edges, were calculated once beforehand, and aren't among this design's timed runs.", "check_against_measurements": {"summary": "The work of adhesion was compared with published wetting, mostly read at second hand (Harding 1970, Ogino 1973, Li 1992, Gladkikh 2015, and others). Nearly all is of liquid drops, whose works were divided by 0.78, the median ratio of the liquids' measured tensions to the calculated surface energies. On 46 pairs, changes were 0.73 J/m² off, against 0.84 for predicting none, but changes of substrate alone were no better than predicting none, and Fe, Co and Ni on silica came out about 1 J/m² too low. So the least change is supported only for a change of metal. A single contact angle, fitted to all pairs, does better, at 0.60. Pairs that reacted in the laboratory were left out, though some are allowed here, such as Ti on MgO. The angle was not scored, and the height and the barrier are unchecked. Three pairs that were found later, on Y₂O₃ and BaTiO₃, were missed by 0.4 to 0.6 J/m², and leave those figures nearly as they are. Only 16 of the listed crystals were compared, so the rest are unchecked, as are films of Sb, Bi and compounds.", "properties": {"work of adhesion": {"bar": "missed, with an error in a change of 0.73 J/m² where at most 0.45 was allowed, and 73% of signs right where 80% were needed", "least_change_taken_as_resolved": "0.8 J/m²"}}, "failed": {"a work of adhesion's change between two substrates": "an error in a change of 0.68 J/m², against a bar of 0.45 and 0.60 for predicting no change"}}, "known_limit": "The work to part is the strained film's, while the metal's surface energy is the unstrained one. The contact angle, the cap on the work of adhesion and any interface energy therefore mix the two, and may be biased where the strain changes the film's area by over 5%, as it does in this cell. The size of that bias wasn't calculated.", "warnings": ["The pair was screened for reactions by a potential with no spin, which can miss this metal's."], "work_of_adhesion_J_per_m2": 1.84, "work_to_part_J_per_m2": 1.84, "work_to_part_before_sides_relax_J_per_m2": 2.39, "work_to_part_by_PET_MAD_J_per_m2": 1.36, "given_back_as_sides_relax_J_per_m2": {"film": 0.1, "ceramic": 0.46}, "contact_angle_degrees": 112, "metal_surface_energy_J_per_m2": 2.91, "ceramic_surface_energy_mean_of_both_faces_J_per_m2": 1.93, "first_layer_above_highest_ceramic_atom_angstrom": 1.64, "first_layer_to_nearest_ceramic_atom": {"Ni–O": {"least_angstrom": 1.93, "mean_angstrom": 2.45, "film_atoms": 6, "film_atoms_near_the_least": 4, "near_means_within_angstrom": 0.35}, "Ni–Y": {"least_angstrom": 2.81, "mean_angstrom": 3.0, "film_atoms": 6, "film_atoms_near_the_least": 5, "near_means_within_angstrom": 0.35}, "Ni–Al": {"least_angstrom": 2.99, "mean_angstrom": 3.15, "film_atoms": 6, "film_atoms_near_the_least": 5, "near_means_within_angstrom": 0.35}}, "in_the_top_angstrom_of_a_cell_of_the_bare_face": "4 O, 1 Y and 2 Al", "area_angstrom2": 38.1, "film_principal_strains": [0.0543, 0.0012], "angle_as_laid_between_film_shortest_in_plane_bond_and_face_shortest_repeat_degrees": 0.0, "k_mesh": [5, 4, 1], "electron_barrier_with_HSE06_edges_eV": 3.09, "ceramic_HSE06_gap_on_its_mesh_eV": 7.38, "barrier_range_over_the_middle_atoms_eV": 0.28, "barrier_definition": "The bulk's HSE06 conduction edge, lined up on the electrostatic potential at the slab's middle atoms, less the slab's r²SCAN+rVV10 Fermi level. The range is the span of those atoms' line-ups. That span is between single sites of a thin, relaxed slab, and isn't the mean's error. In 173 test designs the innermost atoms alone moved the mean by at most about 0.25 eV.", "bulk_HSE06_and_r2SCAN_edges_seconds_on_16_CPUs": 37, "crystals": ["YAlO₃ is indexed in Pnma, with a = 5.310 Å, b = 7.362 Å, c = 5.168 Å, as DFT relaxed it. It started from the Materials Project's entry mp-3792, which PET-MAD relaxed first."], "structure_relaxed_by_PET_MAD": {"cell_angstrom": [[0.0, 5.168, 0.0], [-7.362, 0.0, 0.0], [0.0, 0.0, 27.547]], "elements": ["O", "O", "Y", "O", "Al", "Al", "O", "Y", "O", "O", "O", "O", "Y", "O", "Al", "Al", "O", "Y", "O", "O", "O", "O", "Y", "O", "Al", "Al", "O", "Y", "O", "O", "O", "O", "Y", "O", "Al", "Al", "O", "Y", "O", "O", "Ni", "Ni", "Ni", "Ni", "Ni", "Ni", "Ni", "Ni", "Ni", "Ni", "Ni", "Ni", "Ni", "Ni", "Ni", "Ni", "Ni", "Ni", "Ni", "Ni", "Ni", "Ni", "Ni", "Ni"], "positions_angstrom": [[-7.246, 1.644, 5.5], [-3.8, 1.644, 5.5], [-1.842, 2.442, 6.146], [-5.522, 4.74, 6.19], [-7.26, 0.127, 6.499], [-3.785, 0.127, 6.499], [-1.841, 0.217, 6.425], [-5.522, 2.555, 6.552], [-3.39, 3.669, 7.439], [-0.292, 3.669, 7.439], [-4.002, 1.036, 8.054], [-7.042, 1.036, 8.054], [-1.841, 5.053, 8.748], [-5.522, 3.032, 8.93], [-7.33, 2.597, 9.038], [-3.714, 2.597, 9.038], [-1.841, 2.172, 9.087], [-5.522, 0.053, 9.427], [-0.323, 4.102, 10.169], [-3.358, 4.102, 10.169], [-7.049, 1.527, 10.682], [-3.996, 1.524, 10.678], [-1.84, 2.635, 11.374], [-5.524, 4.747, 11.697], [-0.025, -0.006, 11.768], [-3.655, -0.009, 11.761], [-1.84, 0.438, 11.87], [-5.52, 2.504, 12.048], [-3.323, 3.599, 12.807], [-0.366, 3.612, 12.839], [-3.946, 1.059, 13.387], [-7.098, 1.048, 13.4], [-1.838, 5.112, 14.146], [-5.533, 2.91, 14.276], [-0.044, 2.614, 14.42], [-3.639, 2.616, 14.402], [-1.835, 2.094, 14.77], [-5.51, 5.168, 14.72], [-0.223, 4.157, 15.432], [-3.494, 4.189, 15.304], [-6.562, 4.152, 17.076], [-4.103, 4.17, 17.059], [-8.991, 4.242, 16.999], [-6.545, 6.749, 17.062], [-4.148, 6.756, 17.061], [-9.039, 6.841, 16.824], [-7.815, 5.516, 18.648], [-5.336, 5.439, 18.677], [-2.855, 5.501, 18.638], [-7.822, 2.861, 18.661], [-5.337, 2.89, 18.675], [-2.858, 2.879, 18.651], [-6.566, 4.179, 20.313], [-4.112, 4.179, 20.313], [-9.02, 4.179, 20.313], [-6.566, 6.763, 20.313], [-4.112, 6.763, 20.313], [-9.02, 6.763, 20.313], [-7.793, 5.471, 22.047], [-5.339, 5.471, 22.047], [-2.885, 5.471, 22.047], [-7.793, 2.887, 22.047], [-5.339, 2.887, 22.047], [-2.885, 2.887, 22.047]]}, "structure_relaxed_by_DFT": {"cell_angstrom": [[0.0, 5.168, 0.0], [-7.362, 0.0, 0.0], [0.0, 0.0, 27.547]], "elements": ["O", "O", "Y", "O", "Al", "Al", "O", "Y", "O", "O", "O", "O", "Y", "O", "Al", "Al", "O", "Y", "O", "O", "O", "O", "Y", "O", "Al", "Al", "O", "Y", "O", "O", "O", "O", "Y", "O", "Al", "Al", "O", "Y", "O", "O", "Ni", "Ni", "Ni", "Ni", "Ni", "Ni", "Ni", "Ni", "Ni", "Ni", "Ni", "Ni", "Ni", "Ni", "Ni", "Ni", "Ni", "Ni", "Ni", "Ni", "Ni", "Ni", "Ni", "Ni"], "positions_angstrom": [[-7.246, 1.644, 5.5], [-3.8, 1.644, 5.5], [-1.842, 2.442, 6.146], [-5.522, 4.74, 6.19], [-7.26, 0.127, 6.499], [-3.785, 0.127, 6.499], [-1.841, 0.217, 6.425], [-5.522, 2.555, 6.552], [-3.39, 3.669, 7.439], [-0.292, 3.669, 7.439], [-4.002, 1.036, 8.054], [-7.042, 1.036, 8.054], [-1.841, 5.053, 8.748], [-5.522, 3.032, 8.93], [-7.33, 2.597, 9.038], [-3.714, 2.597, 9.038], [-1.841, 2.172, 9.087], [-5.522, 0.053, 9.427], [-0.323, 4.102, 10.169], [-3.358, 4.102, 10.169], [-7.039, 1.527, 10.665], [-3.99, 1.526, 10.663], [-1.832, 2.642, 11.375], [-5.513, 4.751, 11.68], [-0.006, 0.001, 11.762], [-3.652, 0.001, 11.759], [-1.828, 0.447, 11.846], [-5.51, 2.508, 12.054], [-3.313, 3.617, 12.794], [-0.343, 3.619, 12.807], [-3.945, 1.066, 13.374], [-7.056, 1.06, 13.379], [-1.812, 5.137, 14.121], [-5.504, 2.949, 14.265], [-0.031, 2.638, 14.387], [-3.605, 2.643, 14.377], [-1.817, 2.106, 14.703], [-5.484, 5.18, 14.733], [-0.223, 4.157, 15.388], [-3.404, 4.177, 15.341], [-6.604, 4.148, 17.091], [-4.216, 4.152, 17.097], [-9.077, 4.214, 16.918], [-6.584, 6.742, 17.095], [-4.2, 6.746, 17.106], [-9.062, 6.807, 16.834], [-7.888, 5.5, 18.65], [-5.398, 5.442, 18.72], [-2.901, 5.491, 18.654], [-7.879, 2.863, 18.676], [-5.394, 2.875, 18.729], [-2.901, 2.874, 18.667], [-6.615, 4.172, 20.38], [-4.161, 4.172, 20.38], [-9.069, 4.172, 20.38], [-6.615, 6.756, 20.38], [-4.161, 6.756, 20.38], [-9.069, 6.756, 20.38], [-7.842, 5.464, 22.114], [-5.388, 5.464, 22.114], [-2.934, 5.464, 22.114], [-7.842, 2.88, 22.114], [-5.388, 2.88, 22.114], [-2.934, 2.88, 22.114]]}, "run_times": ["search of a film's placings with PET-MAD (64 atoms): 49 s on 16 vCPUs (AMD EPYC).", "r²SCAN+rVV10 relaxation of a slab, 5 runs (24 to 64 atoms): 48 to 763 s each on 16 vCPUs (AMD EPYC, Intel Xeon).", "r²SCAN+rVV10 levels of a slab (64 atoms): 144 s on 16 vCPUs (AMD EPYC)."]}